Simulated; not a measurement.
{"formula": "SrPdIn", "space_group": "C2/m", "property": "relaxed structure and formation energy", "method": {"name": "r²SCAN", "program": "dft", "known_error": "On alloys and other crystals with few anions or none in our tests, it missed measured formation enthalpies by 0.05 eV per atom and volumes by 1.5% on average. Its competing phases and elements may have used any of our builds. Put on one zero, their energies agreed within 0.13 meV per atom in nine of ten, but about one magnetic run in fifty ended in another state."}, "notes": ["A learned potential took the relaxation's first steps, and DFT finished it. No distortion of lower symmetry was looked for, except any that an order of spins or orbitals brings, so the crystal may be unstable against one.", "The hull is built from a list of measured and predicted phases of these elements, in the same method. Most of those were relaxed by a learned potential and then loosely by DFT, which in a few left the potential's cell as it was.", "In our tests the cohesive energies of 22 transition metals missed by 0.4 eV per atom on average, and a compound carries its elements' errors in proportion.", "The states at the Fermi level are averaged over about 0.1 eV.", "The formation energy is relative to fcc Sr (ferromagnetic in r²SCAN, unlike the real metal; the moments lower that metal by about 8 meV per Sr atom), fcc Pd (ferromagnetic in r²SCAN, unlike the real metal; the moments lower that metal by about 10 meV per Pd atom) and tetragonal In."], "values": {"formation_energy_eV_per_atom": -0.694, "energy_above_hull_meV_per_atom": 26, "cohesive_energy_eV_per_atom": 3.46, "band_gap_eV": 0.0, "states_at_fermi_level_per_eV_per_atom": 0.47, "unenhanced_sommerfeld_coefficient_mJ_per_K2_per_mol_of_atoms": 1.1, "density_g_per_cm3": 6.42, "volume_Å3_per_atom": 26.61, "magnetic_order": "none", "dimensions_of_bonding": 3, "is_polar": false, "nearest_neighbours_Å": {"Pd–In": 2.7, "Sr–Pd": 2.96}, "neighbours": {"Sr": "4 Pd (1 at 2.96, 1 at 3.12 and 2 at 3.39 Å) and 7 In at 3.49 to 3.74 Å", "Pd": "3 In (2 at 2.70 and 1 at 2.83 Å), 2 Pd at 2.85 Å and 4 Sr (1 at 2.96, 1 at 3.12 and 2 at 3.39 Å)", "In": "3 Pd (2 at 2.70 and 1 at 2.83 Å), 1 In at 3.41 Å and 7 Sr at 3.49 to 3.74 Å"}, "shortest_distances_of_other_pairs_Å": {"Sr–Sr": 3.96}, "lowest_mixture_of_other_formulas": [{"formula": "Sr2Pd2In", "space_group": "C2/c", "share_of_atoms": 0.556, "formation_energy_eV_per_atom": -0.71, "structure_is_from": "the Materials Project"}, {"formula": "SrPdIn2", "space_group": "Cmcm", "share_of_atoms": 0.444, "formation_energy_eV_per_atom": -0.697, "structure_is_from": "the Materials Project"}], "energy_above_that_mixture_meV_per_atom": 11}, "structure": {"cell": {"a": 12.423, "b": 4.572, "c": 5.705, "beta": 99.82}, "sites": [["Sr", "4i", 0.1222, 0, 0.3175], ["Pd", "4i", 0.2087, 0, 0.8649], ["In", "4i", 0.4079, 0, 0.1895]], "relaxed_in": "r²SCAN", "before_relaxation": {"source": "a calculated one from the Alexandria database", "space_group": "C2/m", "cell": {"a": 12.255, "b": 4.692, "c": 5.741, "beta": 100.78}, "sites": [["Sr", "4i", 0.1219, 0, 0.3139], ["Pd", "4i", 0.2084, 0, 0.8614], ["In", "4i", 0.4085, 0, 0.1998]]}}, "notes_on_the_results": {"notes": ["The crystal lies 26 meV per atom above another structure of this formula, one from the Materials Project in space group Pnma. That structure has a formation energy of −0.720 eV per atom and 24.9 Å³ per atom, and is listed with 12 atoms in its primitive cell. On its own mesh of k-points, that structure's gap is zero in r²SCAN. The Materials Project or the COD lists a sample in that space group.", "No lower state came from starting with parallel or opposed spins."]}, "run_times": {"relaxation_and_ground_state": ["The learned potential PET-MAD, first guess at the structure, which DFT may not use (6 atoms): 13 s on 4 vCPUs (AMD EPYC).", "r²SCAN single point, 9 runs (6 atoms): from 6 s (240 k-points, light settings) to 35 s (192 k-points, spin-polarised, light settings) on 4 vCPUs, summing to 2.2 min.", "r²SCAN single point, 4 runs (12 atoms, spin-polarised, light settings): from 10 s (96 k-points) to 18 s (120 k-points) on 16 vCPUs, summing to 53 s.", "r²SCAN relaxation, 2 runs (6 atoms): 11 s (576 k-points, 5 steps) and 16 s (240 k-points, 9 steps) on 16 vCPUs.", "r²SCAN single point with band energies (6 atoms, 288 k-points, bands at 404 k-points): 17 s on 16 vCPUs (AMD EPYC).", "Together these used 36 vCPU-minutes."]}}